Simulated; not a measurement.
{"material": "amorphous Hf₄₄Ta₂₉Al₂₂Sc₅ oxide", "nominal_atomic_percent": {"Al": 7.31, "Hf": 14.62, "O": 66.78, "Sc": 1.66, "Ta": 9.63}, "how_its_cells_were_made": "The learned potential PET-MAD-S 1.6 cooled 6 melts of about 99 atoms (starting temperature 4100 to 4500 K) at 91 to 99 K/ps, with its pressure corrected to DFT's, to 45% of their starting temperature, and then to 300 K in a few ps. VASP, in r²SCAN+rVV10 without spin, then relaxed each glass's atoms and volume at 0 K. Springs kept the hot anions from pairing. So fast a quench leaves more disorder than a real glass has, and the composition may really crystallise or unmix.", "cell": "Number 5 of 6. One cell's values scatter about the glass's.", "atoms_in_the_cell": {"Al": 7, "Hf": 15, "O": 67, "Sc": 1, "Ta": 10}, "structure": {"method": "A learned potential's quench, last relaxed in r²SCAN+rVV10 by our DFT code.", "cubic_cell_side_angstrom": 10.699, "positions_angstrom": {"Al": [[5.24, 4.53, 5.67], [2.87, 9.88, 1.24], [6.68, 9.5, 4.45], [2.24, 9.02, 9.13], [6.69, 6.7, 9.09], [5.01, 10.31, 9.81], [10.66, 2.58, 10.54]], "Hf": [[6.09, 1.63, 3.33], [4.35, 7.25, 3.39], [0.61, 4.24, 2.88], [4.62, 8.91, 6.78], [7.22, 0.57, 6.95], [7.48, 7.24, 6.15], [3.89, 3.96, 3.13], [1.97, 9.55, 4.06], [8.42, 4.35, 4.68], [9.13, 5.82, 0.77], [1.92, 6.49, 0.2], [2.33, 0.78, 6.71], [9.67, 7.27, 3.72], [6.59, 3.01, 0.17], [5.62, 5.91, 1.03]], "O": [[5.03, 6.18, 9.72], [5.36, 8.31, 4.83], [1.93, 0.03, 8.58], [6.73, 5.4, 5.51], [2.27, 3.62, 1.83], [10.22, 3.26, 4.38], [6.41, 2.47, 6.83], [5.91, 7.2, 7.6], [0.21, 8.79, 3.77], [7.68, 5.3, 8.75], [0.78, 7.02, 6.51], [7.71, 2.58, 9.24], [8.81, 7.44, 7.72], [0.27, 8.94, 8.75], [8.79, 1.27, 5.96], [10.51, 2.41, 1.66], [10.68, 4.98, 8.17], [2.62, 4.98, 9.55], [4.88, 2.66, 9.75], [4.24, 1.99, 2.51], [2.18, 8.64, 0.19], [1.65, 2.78, 10.02], [9.03, 6.25, 5.33], [6.7, 9.33, 6.6], [8.07, 8.4, 4.56], [8.76, 7.56, 1.94], [9.85, 0.67, 3.62], [6.66, 10.02, 2.74], [4.8, 4.43, 7.43], [7.39, 7.15, 10.65], [2.32, 4.94, 7.05], [3.45, 6.47, 1.52], [10.53, 0.75, 10.49], [2.14, 4.24, 4.27], [7.3, 4.76, 0.85], [5.35, 5.47, 2.97], [2.83, 9.59, 5.94], [8.92, 10.05, 1.27], [8.67, 10.61, 8.3], [7.33, 3.06, 3.75], [4.88, 3.11, 4.68], [8.79, 3.79, 6.62], [6.32, 9.53, 10.61], [6.44, 0.46, 4.96], [1.56, 0.79, 4.73], [6.86, 1.66, 1.45], [0.22, 0.23, 6.76], [0.57, 5.98, 4.11], [9.22, 5.17, 2.84], [3.51, 9.22, 2.73], [9.65, 4.06, 10.45], [3.53, 7.16, 6.79], [10.45, 6.74, 10.09], [5.89, 7.7, 2.03], [4.0, 5.63, 4.89], [4.39, 0.6, 6.82], [2.13, 7.22, 8.87], [0.54, 5.74, 1.45], [4.83, 3.98, 1.05], [3.03, 2.49, 7.78], [2.55, 7.55, 4.32], [3.79, 0.28, 0.23], [1.42, 10.58, 2.04], [10.38, 2.4, 8.63], [1.0, 2.6, 6.53], [4.07, 9.17, 8.77], [5.91, 0.64, 8.69]], "Sc": [[3.4, 2.49, 0.56]], "Ta": [[3.75, 5.91, 8.21], [4.94, 2.21, 7.89], [2.05, 6.0, 5.35], [10.57, 7.06, 8.17], [10.45, 1.57, 5.25], [1.4, 3.56, 8.2], [8.84, 3.87, 8.45], [10.32, 0.47, 1.84], [7.32, 8.9, 1.33], [10.44, 0.09, 8.62]]}}, "density": {"method": "The volume that VASP's r²SCAN+rVV10 gave after the learned potential's quench.", "known_error": "It was 4% from the measured density (root mean square) in 45 oxide glasses and dense films.", "g_per_cm3": 7.85}, "thermal_conductivity": {"method": "Calculated by the harmonic theory of Allen and Feldman, in r²SCAN+rVV10 without spin, by our plane-wave PAW DFT code. That relaxed the cell's atoms again at its volume, to 0.003 eV/Å, and found its force constants by perturbation theory, at 500 eV and Γ. They were interpolated to 4×4×4 wavevectors, with the long-ranged forces of the Born charges. A mode's diffusivity sums its couplings to the others by the heat flux, and we gave that sum's delta function a Gaussian's standard deviation of 1.2 meV, which is four spacings of the lower half of the modes. The modes have Bose–Einstein statistics, and the structure is frozen at every temperature. Anharmonicity, the long free paths of sound waves, any electrons' heat and a film's interfaces are left out.", "known_error": "It usually reads low, and it failed its check on films. For about 55 bulk oxide glasses at room temperature, it gave a median 0.8 of the measured value, and 0.65 to 1.1 for eight in ten. About a quarter of those were measured as diffusivities, which we multiplied by our own heat capacities. For 19 oxide and nitride films the median was 0.8 too, but that range was 0.5 to 1.6, and it predicted the changes between one laboratory's films no better than assuming none. In–Zn and In–Ga–Zn oxides read 0.45 to 0.75, and no oxide of Hf or Zr could be checked. Other temperatures are nearly unchecked, and the cold values can be much lower still, as Si₃N₄'s was at 100 K.", "at_300_k_w_per_m_k": 0.779, "along_x_y_and_z_at_300_k_w_per_m_k": [0.79, 0.709, 0.84], "by_temperature_w_per_m_k": {"100 K": 0.37, "150 K": 0.517, "200 K": 0.631, "250 K": 0.716, "300 K": 0.779, "400 K": 0.861, "500 K": 0.909, "600 K": 0.937}}, "dielectric_response": {"method": "Perturbation theory in r²SCAN+rVV10 by our DFT code, on a shifted 2×2×2 mesh, with the ions' part from the harmonic modes at Γ. One soft mode can dominate that part in a cell.", "known_error": "These weren't themselves checked against measurements. In 356 oxide cells both constants were a median 2% above those of a method in VASP, whose static constant erred by about 25% against measured oxides. That one was 1.6 to 1.8 times too high for five of nine films with much La or Zr, and only 0.4 to 0.6 of the four highest measured constants, those of Nb₂O₅, SrTa₂O₆, LaLuO₃ and a bismuth borate.", "electronic_dielectric_constant": 4.17, "static_dielectric_constant": 16.8, "mean_born_charges_e": {"Al": 3.01, "Hf": 4.91, "O": -2.37, "Sc": 4.03, "Ta": 6.03}}, "run_times": ["r²SCAN+rVV10 relaxation, perturbation theory with a field and Allen–Feldman sums in our DFT code (100 atoms): 672 s on 16 vCPUs (AMD EPYC)."]}